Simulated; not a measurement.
{"defect": "Ga in place of Al", "place": "5.1 Å into the amorphous Al₂O₃ from interface 2, amorphous InGaZn₄O₇ over amorphous Al₂O₃", "stack": "amorphous Al₂O₃ on amorphous InGaZn₄O₇", "series": ["Ga on the Al site of amorphous Al₂O₃ in a stack of amorphous Al₂O₃ on amorphous InGaZn₄O₇, by its depth at interface 2, amorphous InGaZn₄O₇ over amorphous Al₂O₃"], "model": "The clean cell has 273 atoms and is 11.0 × 11.0 Å in the plane. It repeats 14 Å of amorphous InGaZn₄O₇ and 11 Å of amorphous Al₂O₃, with no vacuum. The periodic stack has 14 Å of amorphous InGaZn₄O₇ and 11 Å of amorphous Al₂O₃, with two abrupt interfaces and no hydrogen. Both glasses were melted and quenched together, with walls to keep their cations from mixing, on the learned potential NEP89, and then annealed on the learned potential PET-MAD, while a restraint kept the layers from polarising along the normal. This one was chosen from 10 that r²SCAN relaxed, by their energies, gaps, built-in fields and odd coordinations. r²SCAN aged it by keeping whichever of 490 local disturbances lowered it, and relaxed its atoms and its period at a fixed area. The disorder of so small a cell leaves a built-in field of about 0.6 V/nm in the amorphous Al₂O₃, in r²SCAN. It is one model of many possible local structures.", "method": "Plane-wave PAW DFT in our DFT code, with waves that fade out about a cutoff of 510 eV and end at 561, the one k-point (¼, ¼, ¼) and 0.01 eV of Gaussian smearing. The meta-GGA r²SCAN and the screened hybrid HSE06 each relaxed all the atoms, at a fixed lattice. The learned potential PET-MAD, which knows no charge, relaxed 40 starts near this site and proposed 10 forms. Rough neutral single points, and then the relaxed states' orbitals, suggested which charges could be stable with the Fermi level between about -0.1 and 4.1 eV on HSE06's scale below. No charge past ±4 was tried, nor past ±2 in a cell that differs from the clean one only by an O atom or an added H. r²SCAN relaxed the likeliest forms, and some that were built by rule, with the charge +2, +1, 0 or −1. In each charge that it held, it also relaxed any new form among the lowest two that another learned potential found from those forms and 32 or more distortions. That search had two rounds, whose starts and forms are counted together, repeats included. The second had more and other distortions, and handed up to twice as many forms to r²SCAN. HSE06 relaxed the lowest of them and further starts, with the charge 0 or −1. Each charge's lowest state was then solved again, in every functional, with a free spin and a search for lower electronic states. A charge counts only if it stays at the defect. Its periodic images are removed by this study's own solution of Komsa and Pasquarello's model, with a Gaussian charge and a fitted dipole between layers of calculated permittivity, lined up at the far atoms. As a check, HSE06 relaxed each state again in a cell of twice the area, without that search. A layer's band edges are calculated apart, in the same functional on a k-mesh, and lined up by the potential at its inner atoms. They are the bulk material's, and lack a thin layer's confinement, though a monolayer's are those of the lone sheet. A crystal's have r²SCAN's shift from spin–orbit coupling, which nothing else has, and a glass's lie in the tails of its bands. No energy has vibrations or temperature.", "known_errors": "Against 10 measured levels of dangling bonds at Si and SiC under SiO₂, HSE06 was 0.58 eV off on average (28% of the gap). That failed our check, as it did no better between like cases than predicting no change. On Si its +1/0 levels were on average 0.31 eV too low (28%), and its 0/−1 levels 0.13 eV too high (12%). On SiC those of a C adatom over a second-layer C, which may not be the measured centre, were 2.01 eV too high (62%). Against 46 measured levels of main-group defects in bulk crystals, placed in the middle of such stacks' channels, HSE06 gave a value for 43, and was 0.13 eV off on average (7% of the gap). That missed our marks, but beat predicting no change between like cases. Against 24 measured levels of transition metals placed likewise, HSE06 was 0.18 eV off on average (13% of the gap). That passed our check. Against 9 measured levels in insulators, which are less surely assigned, HSE06 gave a value for 7, and was 0.54 eV off on average (8% of the insulator's calculated gap), mostly too low. That missed our marks, but beat predicting no change between like cases. Against 36 measured valence offsets at insulators, HSE06 was 0.73 eV off on average (36% of their size), mostly too low. That missed our marks, but beat predicting no change between like cases. HSE06's isotropic hyperfine couplings were a median of 22% from 9 measured ones. That missed our marks, but beat predicting no change between like cases. A 4×4 k-mesh moved r²SCAN's formation energies of seven defects by up to 0.03 eV (about 1%) in a stack on Si that is 12 Å wide, and a Si vacancy's by 0.18 eV (about 5%) in one of 11 Å. The search for forms had one round unless the method says two, and it can miss a lower one, above all in a glass. After one round, a harder search put some charge over 0.1 eV lower in r²SCAN in 18 of 70 random defects, by 0.55 eV on average (19% of those formation energies) and up to 1.3. After two, a third round did so in 8 of 50 others, by 0.47 eV on average (23% of those formation energies) and up to 1.0. A state with fewer than two unpaired electrons had our DFT code's light search for lower electronic states, and its standard one lowered none of 180 such states. In 139 defects, VASP's r²SCAN levels on the same structures differed by 0.02 eV on average (0.8% of the first layer's HSE06 gap).", "notes": ["None of the other charges that were tried gave HSE06 a deep level in that range. This cell can't show a shallow level.", "The defect may have further levels in its own layer's wider gap, since a charge whose orbital lies in the bands of amorphous InGaZn₄O₇ can't be kept on it here.", "In HSE06 the valence band of amorphous Al₂O₃ reaches into the gap of amorphous InGaZn₄O₇, to 0.19 eV, so a level or a Fermi level under that lies in that band."], "conventions": "Edges, levels and orbitals count from each functional's own valence edge of amorphous InGaZn₄O₇, where that layer comes nearest to the defect. A formation energy has the Fermi level there, and exchanges atoms with α-Ga and fcc Al. A solid element has its r²SCAN structure, a dense k-mesh, and no spin unless it's Cr, Mn, Fe, Co or Ni. A hybrid's energy for a metal is a doubtful zero, as the program often warned there of an unstable state, and its search lowered Co and Ni by 0.1 to 0.3 eV an atom. Atoms keep their numbers in the clean stack. The near atoms' places count from the defect's centre, with z across the layers. Each is at its periodic image nearest that, so a bond may cross the cell's edge. An IAO charge is an atom's charge in our DFT code's intrinsic atomic orbitals.", "the_site_in_the_clean_stack_in_HSE06": {"atoms": [{"atom": "Al182", "bonds_angstrom": ["O 1.812", "O 1.833", "O 1.875", "O 1.893", "O 1.950"], "iao_charge": 1.31}]}, "band_edges_eV": {"HSE06": {"amorphous InGaZn₄O₇": {"valence": 0.0, "conduction": 2.47}, "amorphous Al₂O₃": {"valence": 0.19, "conduction": 5.63}}, "HISS": {"amorphous InGaZn₄O₇": {"valence": 0.0, "conduction": 3.4}, "amorphous Al₂O₃": {"valence": 0.1, "conduction": 6.61}}, "TASK": {"amorphous InGaZn₄O₇": {"valence": 0.0, "conduction": 2.25}, "amorphous Al₂O₃": {"valence": 0.01, "conduction": 6.13}}, "r²SCAN": {"amorphous InGaZn₄O₇": {"valence": 0.0, "conduction": 1.32}, "amorphous Al₂O₃": {"valence": 0.13, "conduction": 4.5}}}, "lowest held charges as the Fermi level rises through the gap of amorphous InGaZn₄O₇": {"HSE06": ["0"], "HISS": ["0"], "TASK": ["0"], "r²SCAN": ["0"]}, "charge_states": [{"charge": "0", "formation_energy_eV": {"HSE06": 2.91, "HISS": 3.08, "r²SCAN": 2.95}, "in_HSE06": {"net_spin_moment_mu_B": 0, "atoms": [{"atom": "Ga274", "bonds_angstrom": {"O218": 1.87, "O268": 1.903, "O227": 1.926, "O134": 1.973, "O127": 2.038}, "iao_charge": 1.15}], "new_bonds_angstrom": {"O127–Ga274": 2.04, "O134–Ga274": 1.97, "O218–Ga274": 1.87, "O227–Ga274": 1.93, "O268–Ga274": 1.9}, "largest_move_of_a_host_atom_angstrom": {"within 5 Å": 0.09, "beyond": 0.03}, "included_correction_for_periodic_images_eV": 0.0, "near_atoms_angstrom": {"Ga274": [0.0, 0.0, 0.0], "O218": [-0.43, -1.8, -0.27], "O268": [1.33, 1.3, 0.39], "O227": [-1.53, 1.17, -0.13], "O134": [1.14, -0.13, -1.61], "O127": [-0.22, -0.05, 2.03], "Al155": [-2.16, -1.66, -0.34], "Al145": [1.2, 1.18, 2.19], "Al160": [2.21, 1.19, -1.15], "O133": [2.17, -1.83, 0.57], "Al172": [-1.42, 2.31, 1.29], "O201": [-2.62, -0.96, 1.24], "Al161": [0.8, -1.52, -2.58], "O270": [-2.65, -0.71, -1.72], "Al147": [0.9, -3.21, -0.07], "Al173": [-1.54, -0.85, 2.99], "O264": [-0.08, 2.49, 2.52]}}, "change of HSE06's formation energy in a cell of twice the area, eV": 0.0}], "to_add_to_HSE06's_formation_energies_eV": {"with Al from amorphous Al₂O₃ that is in equilibrium with the element O": -7.49}, "charges_tried_and_not_held": {"HSE06": {"−1": "an electron lay in the stack's own empty states, wholly or in part"}, "r²SCAN": {"+2": "a hole lay in the stack's own filled states, wholly or in part", "+1": "a hole lay in the stack's own filled states, wholly or in part", "−1": "an electron lay in the stack's own empty states, wholly or in part"}}, "agreement_of_the_functionals": {"formation_energies_of_one_sign": "1 of 1"}, "run_times": ["r²SCAN relaxation in our DFT code, 9 runs (273 atoms): 41 to 628 s each on 16 vCPUs (AMD EPYC, Intel Xeon).", "search of the defect's forms with the learned potential PET-MAD, 2 runs (273 atoms): 215 to 232 s each on 16 vCPUs (AMD EPYC).", "r²SCAN single point with a search for lower states in our DFT code, 2 runs (273 atoms): 156 to 224 s each on 16 vCPUs (AMD EPYC, Intel Xeon 6975P-C).", "r²SCAN rough single points on the proposed forms in our DFT code, 2 runs (273 atoms): 66 to 246 s each on 16 vCPUs (AMD EPYC).", "relaxations with a learned potential, and not DFT, 2 runs (273 atoms): 9 to 15 s each on one shared H100.", "HSE06 relaxation in our DFT code, 2 runs (273 atoms): 355 to 400 s each on 16 vCPUs (AMD EPYC, Intel Xeon).", "HSE06 single point with a search for lower states in our DFT code, 2 runs (273 atoms): 607 to 1,049 s each on 32 vCPUs (AMD EPYC).", "HSE06 relaxation in our DFT code (273 atoms): 915 s on 32 vCPUs (Intel Xeon).", "HISS single point with a search for lower states in our DFT code, 2 runs (273 atoms): 625 to 1,362 s each on 32 vCPUs (AMD EPYC, Intel Xeon).", "TASK single point with a search for lower states in our DFT code, 2 runs (273 atoms): 135 to 474 s each on 16 vCPUs (AMD EPYC, Intel Xeon).", "HSE06 relaxation in our DFT code (546 atoms): 30 s on one H200.", "HSE06 relaxation in our DFT code (546 atoms): 35 s on one H100."]}